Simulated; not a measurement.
{"formula": "Hf2CoSi2", "space_group": "C2/m", "property": "relaxed structure and formation energy", "method": {"name": "r²SCAN", "program": "dft", "known_error": "On magnetic metals in our tests, it missed measured formation enthalpies by 0.08 eV per atom and volumes by 2% on average. Its competing phases and elements may have used any of our builds. Put on one zero, their energies agreed within 0.13 meV per atom in nine of ten, but about one magnetic run in fifty ended in another state."}, "notes": ["A learned potential took the relaxation's first steps, and DFT finished it. No distortion of lower symmetry was looked for, except any that an order of spins or orbitals brings, so the crystal may be unstable against one.", "The values with spin–orbit coupling rest on a further run, with no atom moved and the spins started along c. All the others leave it out.", "The hull is built from a list of measured and predicted phases of these elements, in the same method. Most of those were relaxed by a learned potential and then loosely by DFT, which in a few left the potential's cell as it was.", "In our tests the cohesive energies of 22 transition metals missed by 0.4 eV per atom on average, and a compound carries its elements' errors in proportion.", "The states at the Fermi level are averaged over about 0.1 eV.", "A label such as Hf1 counts that element's sites, in the structure's order.", "The formation energy is relative to hcp Hf, ferromagnetic fcc Co (lower in r²SCAN than its usual form) and diamond Si.", "Our list of phases has no other structure of this formula, so none was compared.", "r²SCAN puts the magnetic metals Cr, Fe and Co too low in energy beside many of their compounds, so one that has been made can seem unstable, most of all where that element is among its competing phases. In our tests, the formation energies of CoSb, Co₂P, Zr₂Co, HfCo₂, FeGe, FeSi and Cr₃Si lay about 0.1 to 0.2 eV per atom above measured ones, but those of Pt's alloys with Cr or Fe (CrPt₃, FePt, FePt₃ and Fe₃Pt) lay about as far below.", "r²SCAN can give a metal moments that are too large, or that the real one lacks, and can choose the wrong order."], "structure": {"cell": {"a": 9.708, "b": 3.882, "c": 9.315, "beta": 118.5}, "sites": [["Hf", "4i", 0.0025, 0, 0.1756], ["Hf", "4i", 0.1868, 0, 0.5998], ["Co", "4i", 0.275, 0, 0.1277], ["Si", "4i", 0.3558, 0, 0.9301], ["Si", "4i", 0.4864, 0, 0.6235]], "relaxed_in": "r²SCAN", "before_relaxation": {"source": "a calculated one, made by putting other elements into a structure from the Materials Project or the Crystallography Open Database and relaxing it with the learned potential PET-OMat", "space_group": "C2/m", "cell": {"a": 9.788, "b": 3.881, "c": 9.343, "beta": 118.55}, "sites": [["Hf", "4i", 0.0022, 0, 0.176], ["Hf", "4i", 0.1889, 0, 0.6002], ["Co", "4i", 0.2758, 0, 0.1246], ["Si", "4i", 0.3576, 0, 0.9292], ["Si", "4i", 0.4868, 0, 0.6228]]}}, "values": {"formation_energy_eV_per_atom": -0.842, "energy_above_hull_meV_per_atom": 0, "cohesive_energy_eV_per_atom": 6.2, "band_gap_eV": 0.0, "states_at_fermi_level_per_eV_per_atom": 0.33, "unenhanced_sommerfeld_coefficient_mJ_per_K2_per_mol_of_atoms": 0.78, "density_g_per_cm3": 10.16, "volume_Å3_per_atom": 15.43, "magnetic_order": "antiferromagnetic", "kind_of_order_is_decided_in_this_method": true, "net_moment_μB_per_formula_unit": 0.0, "formation_energy_with_spin_orbit_eV_per_atom": -0.844, "band_gap_with_spin_orbit_eV": 0.0, "states_at_fermi_level_with_spin_orbit_per_eV_per_atom": 0.34, "dimensions_of_bonding": 3, "is_polar": false, "nearest_neighbours_Å": {"Co–Si": 2.24, "Hf–Si": 2.66}, "neighbours": {"Hf1": "7 Si (2 at 2.66, 4 at 2.81 and 1 at 3.13 Å), 4 Co (2 at 2.81, 1 at 2.82 and 1 at 2.89 Å) and 5 Hf at 3.25 to 3.47 Å", "Hf2": "6 Si at 2.71 to 2.83 Å, 2 Co at 3.07 Å and 7 Hf at 3.19 to 3.47 Å", "Co": "4 Si (2 at 2.24, 1 at 2.32 and 1 at 2.37 Å), 6 Hf at 2.81 to 3.07 Å and 2 Co at 2.93 Å", "Si1": "3 Co (2 at 2.24 and 1 at 2.32 Å), 1 Si at 2.46 Å and 6 Hf (1 at 2.71, 4 at 2.81 and 1 at 3.13 Å)", "Si2": "1 Co at 2.37 Å, 1 Si at 2.44 Å and 7 Hf at 2.66 to 2.83 Å"}, "lowest_mixture_of_other_formulas": [{"formula": "Hf3CoSi3", "space_group": "C2/m", "share_of_atoms": 0.7, "formation_energy_eV_per_atom": -0.845, "structure_is_from": "Alexandria"}, {"formula": "HfCoSi", "space_group": "Pnma", "share_of_atoms": 0.3, "formation_energy_eV_per_atom": -0.804, "structure_is_from": "the Materials Project"}], "energy_above_that_mixture_meV_per_atom": -10}, "notes_on_the_results": {"notes": ["The relaxed crystal is itself among the listed phases, one built by analogy with a form of Zr₂CoSi₂."]}, "run_times": {"relaxation_and_ground_state": ["The learned potential PET-OMat, first guess at the structure, which DFT may not use (10 atoms): 10 s on 4 vCPUs (AMD EPYC).", "r²SCAN single point, 2 runs (10 atoms): 17 s (72 k-points, spin-polarised) and 23 s (300 k-points, light settings) on 4 vCPUs (AMD EPYC).", "r²SCAN single point, 17 runs (spin-polarised): from 12 s (10 atoms, 336 k-points, light settings) to 1.9 min (40 atoms, 84 k-points, light settings) on 16 vCPUs (AMD EPYC), summing to 11 min.", "r²SCAN relaxation, 2 runs (spin-polarised, 5 steps): 17 s (10 atoms, 288 k-points) and 42 s (20 atoms, 128 k-points) on 16 vCPUs (AMD EPYC).", "r²SCAN single point, 2 runs (spin-polarised, light settings): 2.6 min (10 atoms, 300 k-points) and 4.8 min (20 atoms, 160 k-points) on 16 vCPUs (AMD EPYC).", "r²SCAN single point with band energies (20 atoms, 320 k-points, bands at 216 k-points, spin-polarised): 1.7 min on 16 vCPUs (AMD EPYC).", "r²SCAN single point with density of states (20 atoms, 72 k-points, 576-point k-mesh for the density of states, spin-polarised): 56 s on 16 vCPUs (AMD EPYC).", "r²SCAN+SOC single point with density of states (20 atoms, 72 k-points, 576-point k-mesh for the density of states): 2.6 min on 16 vCPUs (AMD EPYC).", "Together these used 6.5 vCPU-hours."]}}